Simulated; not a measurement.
{"formula": "SrAgScSe2S", "space_group": "Cmcm", "property": "electric field gradients and quadrupole couplings", "method": {"name": "r²SCAN", "program": "dft", "known_error": "In our tests on 74 crystals, 83 quadrupole couplings of various elements lay typically 10% from the measured ones, and within 25% four times in five, though small ones can be far off."}, "notes": ["The gradients are for atoms at rest. Vzz is the tensor's principal value of largest size. A coupling is the size of eQVzz/h, for the isotope's tabulated quadrupole moment Q (Stone, IAEA, INDC(NDS)-0833, 2021).", "The remaining notes are on the crystal's structure and ground state.", "r²SCAN puts Cu's and Ag's filled d levels too high, so such a compound's gap is typically 0.6 to 1.1 eV too narrow, and can close."], "structure": {"cell": {"a": 4.052, "b": 13.466, "c": 10.151}, "sites": [["Ag", "4c", 0, 0.4721, 0.25], ["Sr", "4c", 0, 0.744, 0.25], ["Sc", "4a", 0, 0, 0], ["Se", "8f", 0, 0.3619, 0.0443], ["S", "4c", 0, 0.0802, 0.25]], "relaxed_in": "r²SCAN", "starting_structure": "a calculated one from the Open Quantum Materials Database"}, "values": {"sites": {"Ag": {"Vzz_1e21_V_per_m2": 1.03, "asymmetry": 0.55}, "Sr": {"Vzz_1e21_V_per_m2": 0.56, "asymmetry": 0.77, "isotope": "87Sr", "quadrupole_coupling_size_MHz": 4.13, "highest_NQR_line_MHz": 0.654}, "Sc": {"Vzz_1e21_V_per_m2": 1.62, "asymmetry": 0.1, "Vzz_axis": "at 35° to its shortest bond (to S)", "isotope": "45Sc", "quadrupole_coupling_size_MHz": 8.59, "highest_NQR_line_MHz": 1.84}, "Se": {"Vzz_1e21_V_per_m2": 7.62, "asymmetry": 0.43}, "S": {"Vzz_1e21_V_per_m2": -1.64, "asymmetry": 0.05, "isotope": "33S", "quadrupole_coupling_size_MHz": 2.74, "highest_NQR_line_MHz": 1.37}}}, "ground_state": {"method": "r²SCAN", "program": "dft", "energy_above_hull_meV_per_atom": 68, "magnetic_order": "none"}, "notes_on_the_results": {"notes": ["Among the atoms of Sc, Vzz lies along 2 different directions."]}, "run_times": {"this_property": ["r²SCAN single point with electric field gradients (12 atoms, 144 k-points): 21 s on 4 vCPUs (AMD EPYC)."]}}